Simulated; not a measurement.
{"formula": "As2SeS2", "space_group": "P2_1/c", "property": "refractive index and optical absorption", "method": {"name": "r²SCAN+rVV10 by independent particles, moved to HSE06's gap, without excitons, local fields, phonons or spin–orbit coupling", "program": "dft", "known_error": "In our tests on 54 crystals with direct gaps over 1.2 eV, it missed the refractive index measured below the gap by 3% on average, while Abbe numbers were about a quarter too high, and absorption near the edge was often only half the measured."}, "notes": ["Local fields would lower the index and the absorption most for light polarised perpendicular to its layers. In our tests on four layered semiconductors, that index less the one within the layers was 0.2 to 0.6 too high, so a large birefringence may be half the real one, and a small one many times too small or of the wrong sign.", "The onsets share the error of HSE06's gap. In our tests on 150 semiconductors to which it gave 1 to 4 eV, HSE06 missed the measured gap by 0.3 eV on average, and was up to about 1 eV too narrow in ionic ones.", "The remaining notes are on the crystal's structure and ground state.", "The gap in r²SCAN+rVV10 is typically 20 to 30% too narrow, by our tests."], "caution": "Some of these results are doubtful; see the notes after them.", "values": {"refractive_index_at_long_wavelengths": 2.92, "electronic_permittivity": 8.55, "refractive_index_at_589_nm": 3.29, "refractive_index_at_589_nm_by_polarisation": {"nearly perpendicular to the bc plane": 2.96, "along b": 3.37, "at 3° from c": 3.51}, "birefringence_at_long_wavelengths": 0.406, "birefringence_at_589_nm": 0.548, "abbe_number": null, "onset_of_direct_absorption_at_1_per_μm_eV": 2.41, "onset_above_band_gap_eV": 0.62, "onset_of_direct_absorption_at_10_per_μm_eV": 2.84, "direct_absorption_at_589_nm_per_μm": 0.086, "efficiency_of_an_ideal_solar_cell_0.5_μm_thick_by_direct_absorption_percent": 11.1}, "measured": ["Measured on As40S40Se20 (amorphous): refractive index 2.55 (at 1550 nm)."], "structure": {"cell": {"a": 4.483, "b": 9.459, "c": 11.922, "beta": 107.48}, "sites": [["As", "4e", 0.053, 0.1288, 0.2786], ["As", "4e", 0.288, 0.673, 0.9832], ["Se", "4e", 0.1803, 0.0825, 0.6633], ["S", "4e", 0.0603, 0.7044, 0.5987], ["S", "4e", 0.3688, 0.6313, 0.3831]], "relaxed_in": "r²SCAN+rVV10", "starting_structure": "a calculated one from the Materials Project"}, "ground_state": {"method": "r²SCAN+rVV10", "program": "dft", "energy_above_hull_meV_per_atom": 20, "magnetic_order": "none"}, "notes_on_the_results": {"notes": ["Every transition is moved up by 0.54 eV, which makes the least direct gap 1.92 eV, as in HSE06. The band gap in HSE06 is 1.79 eV, and without phonons nothing is absorbed between the two.", "The transition across r²SCAN+rVV10's least direct gap, at Γ, is forbidden or nearly so: its Kane energy 2|p|²/m is under 0.01 eV. The first transition at that point whose mean Kane energy is 1 eV or more lies 1.54 eV higher.", "Direct absorption that is under 1 per μm, but can still matter in a thick piece, begins at the least direct gap of 1.92 eV.", "Some polarisation reaches 1 per μm at 2.37 eV, and at 2.47 eV all of them do, a spread of 0.11 eV. The first polarisation lies at 5° from a and the last at 28° from c, 84° apart.", "Up to 9 eV, the mean ε₂, smoothed, has a peak of 12 at 5.0 eV.", "Light of 589 nm lies above the direct gap, so the index there is the real part of a complex one, which we haven't tested and which can change fast with the wavelength. The mean index rises by 0.4568 from 656 to 486 nm, for an Abbe number of 5.0, which doesn't count, since the crystal absorbs at or near those wavelengths.", "Sunlight (AM1.5G) offers 19.9 mA/cm² above the band gap of 1.79 eV, of which a film 500 nm thick on a mirror, with no reflection at its front, absorbs 8.2 by direct transitions. With only the radiative loss of a perfect absorber with that gap, a film's efficiency would be 11.1%.", "The remaining notes are on the crystal's structure and ground state.", "The crystal's relaxation moved far from the starting structure.", "The crystal lies 20 meV per atom above another structure of this formula, one from our own calculations in space group P2_1/c too but with its atoms arranged differently."]}, "run_times": {"this_property": ["HSE06 single point with band energies (20 atoms, 45 k-points, bands at 7 k-points): 38 s on 32 vCPUs (AMD EPYC).", "r²SCAN+rVV10 single point with independent-particle optics, 2 runs (20 atoms, 45 k-points): 20 s (1 k-point for the optics, 30 empty bands) and 3.3 min (89 empty bands) on 16 vCPUs (AMD EPYC).", "Together these used 78 vCPU-minutes."]}}